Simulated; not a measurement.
{"material": "amorphous SiO₂/largely crystalline HfO₂ with an oxide layer of 50% Ce and 50% Gd", "family": "dipole layers between amorphous silica and largely crystalline hafnia", "design": {"dopant": "Ce", "codopant": "Gd", "share": 50}, "added_cations_1e14_per_cm2": {"Ce": 3.63, "Gd": 3.63}, "method": "Learned potentials made this structure. NEP89 quenched the two films, and PET-MAD relaxed them, and then, with every mass set to 25 u, melted the middle of the stack at 5000 K, held it at 3200 K for 4.5 ps, cooled it to 1400 K in 9 ps and then to 100 K, and relaxed it. r²SCAN in VASP at 420 eV (PAW, Γ point, dipole correction) then relaxed it for up to 12 steps, towards 0.12 eV/Å. Atoms tagged 0 stayed where the potentials put them, and those tagged 2 moved as one body. A threshold shift is the vacuum step of a blank, which is the same stack with a layer of HfO₂, less this stack's. The learned potential is poor for open 4f shells, so it melted Y in place of Gd, and only the DFT relaxation tells the two apart. There Gd is trivalent, with its 4f electrons held in the core, so their levels are left out of the gap. Our DFT code has no PAW file of Eu, Gd or Yb with 4f in the core, so VASP calculated these cells. The undoped ones are our DFT code's.", "check_against_measurements": "This method missed its check: for six elements, differences between mean shifts were 0.32 V off, where 0.25 was allowed and predicting no change gives 0.44. That supports a large change's direction, and not its size. The other quantities are unchecked. No measured shift was compared for Ce. Measured with Gd alone, in other stacks: about −0.35 V from a cap of unknown dose, though +0.11 V without the gate's silicon overlayer (Caraveo-Frescas et al., Applied Physics Letters, 2012).", "limits": "There is no silicon channel, gate metal or fixed charge, and the layer was put at the interface by hand. The potentials have no explicit long-range electrostatics. PET-MAD's energies favour large dipoles more than r²SCAN's do, so it probably exaggerates differences between layers. The slab's free faces can set its gap. The melt's height is fixed by an assumed volume for each oxide, which the added thickness mostly repeats.", "note": "This is one small glass. Its step scatters from glass to glass by 0.6 to 1.2 V, depending on the layer, so only the mean of many is a prediction. A state's shares are of its weight inside VASP's PAW spheres, and another division would give other shares.", "zero_of_the_shifts": "The blank only adds HfO₂ to HfO₂, which should shift nothing, yet its vacuum step lies 0.26 ± 0.05 V from that of the stack with no layer, for an unknown cause. So the zero of these shifts is unsure by about that much, and those from the blank were mostly more negative than the measured ones.", "threshold_shift_of_all_cells_V": {"mean": -0.372, "standard_error": 0.061, "cells": 125, "mean_from_the_stack_with_no_layer": -0.116}, "r2SCAN": {"vacuum_step_hafnia_less_silica_eV": -0.871, "slab_gap_eV": 1.555, "highest_filled_state_shares": {"O": 0.88, "Si": 0.0, "Hf": 0.03, "Gd": 0.02, "Ce": 0.06}, "lowest_empty_state_shares": {"O": 0.01, "Si": 0.0, "Hf": 0.0, "Gd": 0.0, "Ce": 0.99}, "threshold_shift_V": -0.128, "largest_force_left_eV_per_angstrom": 0.175, "dopants": {"Ce": {"effective_coordination_number": 3.7, "oxygen_bond_angstrom": 2.132, "share_of_its_oxygens_on_Si": 0.33, "share_of_its_oxygens_on_Hf": 0.53}, "Gd": {"effective_coordination_number": 5.6, "oxygen_bond_angstrom": 2.297, "share_of_its_oxygens_on_Si": 0.58, "share_of_its_oxygens_on_Hf": 0.47}}, "Si_O_Si_bridges": 38, "oxygens_on_one_Si": 20, "O_O_bonds": 0}, "structure_from_the_learned_potentials": {"cell_angstrom": [10.5, 10.5, 30.0], "elements": "O O Si Si Si Si O Si O O O Si O O O O O O O O Si Si Si Si O O O O O O O Si O O O O O O Si O Si O O O Si Si Si Si O O Si Si Si O O O Si O O O O O O Si Si Si O O O O O O Hf O O O Hf O Hf O O Hf Hf O Hf O O O O Hf O Hf Hf O O O O O O O O O O O O O O O O Hf O O Hf Hf O Hf O O O O Hf Hf Hf O Hf Hf Hf Hf O O O O O O Hf O O O O Hf Hf O O Hf Gd O Gd Gd O O O O O Ce O O Gd Ce Ce O O O O O Ce O", "tags": "0100001111100111010100100100001000100110110110111110111110110001001100001121112222212221222111221122212121111112122221121212122112112221121121211111111111111111111111", "positions_angstrom": [[1.488, 1.186, 7.213], [3.903, 5.528, 13.037], [5.208, 3.607, 6.557], [2.001, 6.512, 8.778], [0.108, 1.765, 7.908], [2.524, 10.424, 6.987], [8.786, 2.762, 11.338], [1.038, 8.243, 11.066], [9.772, 2.726, 13.855], [3.886, 1.392, 10.407], [10.372, 8.811, 10.037], [10.142, 4.735, 8.208], [2.964, 9.984, 8.506], [0.441, 7.749, 12.448], [4.621, 9.425, 10.392], [7.414, 9.509, 16.015], [0.076, 7.246, 5.414], [5.608, 2.316, 12.38], [6.92, 10.474, 6.426], [6.701, 7.112, 17.355], [5.449, 0.636, 6.76], [6.545, 5.991, 6.699], [5.021, 6.654, 13.114], [3.738, 6.014, 6.422], [5.057, 3.62, 8.174], [6.744, 4.023, 10.244], [7.717, 6.801, 5.943], [5.443, 2.107, 6.08], [2.614, 6.814, 5.59], [1.752, 9.341, 6.055], [1.966, 7.048, 10.301], [5.653, 4.68, 9.237], [9.348, 0.839, 7.398], [1.266, 7.563, 7.782], [8.074, 8.124, 11.016], [9.539, 5.99, 7.387], [3.376, 6.123, 8.007], [4.302, 8.117, 12.757], [8.273, 4.173, 10.652], [9.103, 8.836, 6.528], [1.35, 10.081, 19.631], [0.095, 1.771, 9.522], [10.342, 3.314, 7.427], [4.487, 3.201, 19.659], [7.892, 6.909, 12.09], [9.23, 7.217, 6.343], [4.226, 1.628, 12.047], [8.504, 0.28, 15.905], [4.403, 5.046, 10.201], [9.112, 4.382, 9.338], [9.792, 1.437, 10.912], [4.172, 0.146, 9.385], [3.778, 9.295, 11.775], [8.602, 5.496, 11.561], [6.302, 6.586, 12.13], [2.216, 9.318, 11.396], [0.311, 6.749, 16.703], [7.96, 9.428, 8.623], [0.288, 1.024, 12.038], [8.684, 0.253, 10.687], [6.523, 4.466, 6.131], [3.907, 4.44, 5.994], [3.986, 0.092, 6.24], [8.765, 9.251, 10.072], [1.427, 7.761, 6.165], [8.323, 10.082, 7.196], [6.724, 0.068, 13.64], [7.752, 4.364, 13.9], [5.176, 6.732, 6.232], [1.083, 5.178, 8.818], [6.45, 5.825, 8.35], [5.37, 0.556, 8.379], [9.018, 1.03, 19.155], [0.954, 4.554, 12.257], [7.469, 4.367, 22.764], [0.326, 8.784, 19.771], [4.517, 5.972, 16.667], [9.804, 5.317, 20.804], [7.47, 8.148, 24.143], [0.474, 6.902, 22.562], [3.97, 4.373, 22.774], [5.72, 5.484, 23.047], [3.968, 8.151, 24.149], [8.5, 7.158, 13.582], [5.72, 0.24, 23.056], [0.47, 4.372, 22.773], [9.219, 1.602, 24.536], [1.67, 9.986, 14.707], [2.218, 1.607, 24.543], [3.969, 2.903, 24.167], [5.72, 1.604, 24.533], [0.673, 6.862, 20.212], [6.548, 6.244, 19.379], [1.307, 3.62, 18.987], [2.22, 9.299, 24.58], [2.219, 4.052, 24.586], [2.943, 2.465, 12.608], [5.546, 6.806, 14.648], [9.216, 4.048, 24.585], [0.472, 9.626, 22.763], [3.962, 1.654, 22.58], [8.165, 7.554, 19.553], [2.218, 6.857, 24.527], [5.626, 10.273, 21.021], [7.468, 1.65, 22.578], [7.115, 1.966, 18.738], [2.248, 9.905, 18.288], [5.89, 5.18, 20.974], [4.66, 5.965, 18.645], [7.603, 3.316, 17.222], [9.305, 7.372, 16.353], [3.958, 6.902, 22.563], [2.64, 9.421, 16.425], [0.471, 8.149, 24.148], [5.722, 9.295, 24.575], [2.22, 0.245, 23.061], [7.47, 9.622, 22.757], [2.603, 7.447, 20.11], [7.48, 9.974, 18.885], [3.968, 9.626, 22.764], [3.934, 8.605, 20.906], [0.469, 2.902, 24.168], [7.306, 9.174, 20.669], [9.221, 6.852, 24.515], [0.229, 3.522, 20.705], [9.22, 5.483, 23.047], [2.219, 5.489, 23.052], [3.212, 4.576, 19.24], [9.339, 10.394, 17.278], [5.723, 4.049, 24.586], [1.218, 2.618, 15.814], [2.439, 10.115, 20.882], [5.718, 6.855, 24.514], [0.471, 1.654, 22.581], [7.469, 2.9, 24.164], [2.001, 5.119, 20.896], [8.866, 10.477, 20.965], [9.218, 9.293, 24.573], [0.444, 6.272, 18.246], [0.48, 3.804, 17.058], [9.221, 0.239, 23.056], [0.518, 0.964, 19.609], [7.468, 6.896, 22.56], [8.136, 8.508, 17.696], [7.519, 6.03, 15.434], [9.5, 2.622, 17.848], [1.168, 1.481, 13.961], [10.427, 8.668, 14.347], [0.656, 5.517, 15.711], [6.082, 4.589, 16.404], [3.898, 7.881, 16.362], [9.446, 0.092, 14.613], [8.972, 4.536, 16.344], [6.492, 3.041, 20.452], [4.075, 0.105, 12.701], [7.694, 1.703, 15.817], [7.518, 2.165, 13.485], [9.873, 4.68, 13.775], [5.49, 9.519, 14.706], [1.145, 8.012, 16.194], [7.354, 4.487, 18.904], [2.961, 4.836, 17.206], [4.181, 0.084, 15.804], [5.655, 7.873, 20.297], [2.812, 4.48, 11.54], [8.999, 2.676, 20.51]]}, "structure_after_r2SCAN": {"cell_angstrom": [10.5, 10.5, 30.0], "elements": "O O Si Si Si Si O Si O O O Si O O O O O O O O Si Si Si Si O O O O O O O Si O O O O O O Si O Si O O O Si Si Si Si O O Si Si Si O O O Si O O O O O O Si Si Si O O O O O O Hf O O O Hf O Hf O O Hf Hf O Hf O O O O Hf O Hf Hf O O O O O O O O O O O O O O O O Hf O O Hf Hf O Hf O O O O Hf Hf Hf O Hf Hf Hf Hf O O O O O O Hf O O O O Hf Hf O O Hf Gd O Gd Gd O O O O O Ce O O Gd Ce Ce O O O O O Ce O", "tags": "0100001111100111010100100100001000100110110110111110111110110001001100001121112222212221222111221122212121111112122221121212122112112221121121211111111111111111111111", "positions_angstrom": [[1.488, 1.186, 7.213], [3.773, 5.645, 13.015], [5.208, 3.607, 6.557], [2.001, 6.512, 8.778], [0.108, 1.765, 7.908], [2.524, 10.424, 6.987], [8.759, 2.729, 11.282], [0.996, 8.262, 11.051], [9.646, 2.746, 13.757], [3.851, 1.422, 10.35], [10.334, 8.77, 9.996], [10.142, 4.735, 8.208], [2.964, 9.984, 8.506], [0.398, 7.852, 12.46], [4.624, 9.463, 10.426], [7.061, 9.72, 16.128], [0.076, 7.246, 5.414], [5.598, 2.366, 12.27], [6.92, 10.474, 6.426], [6.416, 7.351, 17.403], [5.449, 0.636, 6.76], [6.545, 5.991, 6.699], [4.878, 6.775, 13.145], [3.738, 6.014, 6.422], [5.057, 3.62, 8.174], [6.757, 4.002, 10.197], [7.717, 6.801, 5.943], [5.443, 2.107, 6.08], [2.614, 6.814, 5.59], [1.752, 9.341, 6.055], [1.927, 7.036, 10.313], [5.653, 4.68, 9.237], [9.348, 0.839, 7.398], [1.266, 7.563, 7.782], [8.026, 8.081, 10.991], [9.539, 5.99, 7.387], [3.376, 6.123, 8.007], [4.17, 8.226, 12.779], [8.266, 4.165, 10.664], [9.103, 8.836, 6.528], [1.057, 10.372, 19.639], [0.083, 1.744, 9.526], [10.342, 3.314, 7.427], [4.154, 3.544, 19.658], [7.806, 6.912, 12.111], [9.23, 7.217, 6.343], [4.203, 1.71, 11.965], [8.17, 0.462, 15.968], [4.403, 5.076, 10.196], [9.165, 4.446, 9.398], [9.779, 1.42, 10.924], [4.172, 0.146, 9.385], [3.7, 9.386, 11.761], [8.494, 5.476, 11.626], [6.201, 6.662, 12.219], [2.166, 9.361, 11.294], [0.05, 7.062, 16.76], [7.96, 9.428, 8.623], [0.284, 1.044, 12.072], [8.698, 0.201, 10.736], [6.523, 4.466, 6.131], [3.907, 4.44, 5.994], [3.986, 0.092, 6.24], [8.736, 9.22, 10.07], [1.427, 7.761, 6.165], [8.323, 10.082, 7.196], [6.466, 0.105, 13.668], [7.66, 4.435, 14.014], [5.176, 6.732, 6.232], [1.083, 5.178, 8.818], [6.45, 5.825, 8.35], [5.37, 0.556, 8.379], [8.727, 1.301, 19.182], [0.935, 4.527, 12.422], [7.146, 4.696, 22.771], [0.028, 9.078, 19.777], [4.31, 6.26, 16.699], [9.48, 5.637, 20.826], [7.147, 8.477, 24.15], [0.151, 7.23, 22.568], [3.646, 4.702, 22.78], [5.397, 5.813, 23.054], [3.644, 8.48, 24.155], [8.421, 7.227, 13.582], [5.397, 0.568, 23.062], [0.146, 4.701, 22.78], [8.896, 1.931, 24.542], [1.388, 10.302, 14.765], [1.895, 1.936, 24.55], [3.646, 3.232, 24.174], [5.396, 1.933, 24.54], [0.368, 7.175, 20.263], [6.245, 6.539, 19.422], [0.996, 3.936, 19.012], [1.896, 9.628, 24.586], [1.896, 4.38, 24.593], [2.961, 2.614, 12.51], [5.314, 6.976, 14.7], [8.893, 4.376, 24.592], [0.149, 9.955, 22.77], [3.639, 1.983, 22.587], [7.853, 7.843, 19.618], [1.895, 7.186, 24.533], [5.321, 10.592, 21.047], [7.145, 1.978, 22.585], [6.817, 2.239, 18.768], [1.985, 10.202, 18.312], [5.577, 5.486, 21.0], [4.374, 6.268, 18.681], [7.301, 3.551, 17.253], [9.031, 7.655, 16.441], [3.634, 7.231, 22.569], [2.376, 9.702, 16.461], [0.148, 8.478, 24.155], [5.398, 9.624, 24.582], [1.896, 0.574, 23.068], [7.146, 9.951, 22.764], [2.299, 7.769, 20.144], [7.198, 10.25, 18.919], [3.644, 9.955, 22.77], [3.628, 8.914, 20.932], [0.146, 3.231, 24.174], [6.983, 9.483, 20.697], [8.897, 7.181, 24.522], [-0.085, 3.856, 20.732], [8.896, 5.812, 23.054], [1.896, 5.818, 23.059], [2.898, 4.921, 19.235], [9.051, 10.612, 17.315], [5.399, 4.378, 24.592], [0.851, 3.141, 15.671], [2.115, 10.415, 20.914], [5.394, 7.184, 24.52], [0.148, 1.983, 22.587], [7.146, 3.229, 24.17], [1.677, 5.458, 20.908], [8.553, 10.788, 20.99], [8.895, 9.621, 24.58], [0.198, 6.565, 18.298], [0.14, 4.113, 17.124], [8.898, 0.568, 23.063], [0.213, 1.243, 19.598], [7.144, 7.225, 22.566], [7.849, 8.756, 17.761], [7.343, 6.25, 15.453], [9.208, 2.851, 17.855], [1.235, 1.814, 13.899], [10.212, 8.939, 14.288], [0.363, 5.826, 15.775], [5.83, 4.832, 16.438], [3.652, 8.17, 16.349], [9.011, 0.248, 14.616], [8.721, 4.788, 16.463], [6.18, 3.349, 20.464], [3.92, 0.224, 12.667], [7.393, 1.906, 15.886], [7.439, 2.158, 13.513], [9.78, 4.706, 13.923], [5.187, 9.678, 14.784], [0.884, 8.315, 16.226], [7.018, 4.764, 18.912], [2.737, 5.152, 17.209], [3.854, 0.363, 15.782], [5.343, 8.192, 20.303], [2.714, 4.602, 11.505], [8.716, 2.979, 20.505]]}, "run_times": ["melt and quench of 2 cells with the learned potential PET-MAD, 64 runs (166 atoms): 2,301 to 6,951 s each on 4 vCPUs (AMD EPYC, Intel Xeon).", "r²SCAN relaxation in VASP, 128 runs (166 atoms): 1,410 to 22,341 s each on 16 vCPUs (AMD EPYC, Intel Xeon).", "HSE06 single point in VASP, 4 runs (166 atoms): 1,555 to 2,785 s each on 16 vCPUs (AMD EPYC, Intel Xeon)."]}